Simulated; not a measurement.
{"material": "amorphous SiO₂/largely crystalline HfO₂ with an oxide layer of 75% Rb and 25% Nb", "family": "dipole layers between amorphous silica and largely crystalline hafnia", "design": {"dopant": "Nb", "codopant": "Rb", "share": 75}, "added_cations_1e14_per_cm2": {"Nb": 1.81, "Rb": 5.44}, "method": "Learned potentials made this structure. NEP89 quenched the two films, and PET-MAD relaxed them, and then, with every mass set to 25 u, melted the middle of the stack at 5000 K, held it at 3200 K for 4.5 ps, cooled it to 1400 K in 9 ps and then to 100 K, and relaxed it. r²SCAN at 500 eV (PAW, Γ point, dipole correction) then relaxed it for up to 12 steps, towards 0.12 eV/Å. Atoms tagged 0 stayed where the potentials put them, and those tagged 2 moved as one body. The undoped stacks' and crystalline oxides' values were calculated beforehand in the DFT code, with the same PAW files. A threshold shift is the vacuum step of a blank, which is the same stack with a layer of HfO₂, less this stack's.", "check_against_measurements": "This method missed its check: for six elements, differences between mean shifts were 0.32 V off, where 0.25 was allowed and predicting no change gives 0.44. That supports a large change's direction, and not its size. The other quantities are unchecked. No measured shift was compared for Nb. No measured shift was compared for Rb.", "limits": "There is no silicon channel, gate metal or fixed charge, and the layer was put at the interface by hand. The potentials have no explicit long-range electrostatics. PET-MAD's energies favour large dipoles more than r²SCAN's do, so it probably exaggerates differences between layers. The slab's free faces can set its gap. The melt's height is fixed by an assumed volume for each oxide, which the added thickness mostly repeats.", "note": "This is one small glass. Its step scatters from glass to glass by 0.6 to 1.2 V, depending on the layer, so only the mean of many is a prediction. A state's shares are as the DFT code divides it among the atoms, and another division would give other shares.", "zero_of_the_shifts": "The blank only adds HfO₂ to HfO₂, which should shift nothing, yet its vacuum step lies 0.26 ± 0.05 V from that of the stack with no layer, for an unknown cause. So the zero of these shifts is unsure by about that much, and those from the blank were mostly more negative than the measured ones.", "threshold_shift_of_all_cells_V": {"mean": -1.664, "standard_error": 0.115, "cells": 126, "mean_from_the_stack_with_no_layer": -1.396}, "r2SCAN": {"vacuum_step_hafnia_less_silica_eV": 1.55, "slab_gap_eV": 1.939, "highest_filled_state_shares": {"O": 0.94, "Si": 0.0, "Hf": 0.05, "Nb": 0.0, "Rb": 0.0}, "lowest_empty_state_shares": {"O": 0.59, "Si": 0.41, "Hf": 0.0, "Nb": 0.0, "Rb": 0.0}, "threshold_shift_V": -2.298, "largest_force_left_eV_per_angstrom": 0.109, "dopants": {"Nb": {"effective_coordination_number": 4.74, "oxygen_bond_angstrom": 1.916, "share_of_its_oxygens_on_Si": 0.27, "share_of_its_oxygens_on_Hf": 0.64}, "Rb": {"effective_coordination_number": 5.6, "oxygen_bond_angstrom": 2.94, "share_of_its_oxygens_on_Si": 0.45, "share_of_its_oxygens_on_Hf": 0.59}}, "Si_O_Si_bridges": 44, "oxygens_on_one_Si": 7, "O_O_bonds": 0}, "structure_from_the_learned_potentials": {"cell_angstrom": [10.5, 10.5, 29.0], "elements": "O Si Si O Si Si O O O O O O O O Si Si O Si O O Si O Si O O O O O O O O O Si Si Si Si O Si O O O O O O O O O Si Si Si O O Si O Si Si Si O O Si O Si O O O O O O O O Si O O O O Hf O Hf Hf O O Hf O O Hf O O O O O O O O O Hf O O O O Hf Hf O Hf Hf Hf O O Hf O Hf O O Hf Hf Hf O Hf O Hf Hf O Hf O O O O O O O O O O O O Hf O O Hf O O Hf Hf O O O O O Nb O Rb O Nb Rb O O O Rb Rb Rb Rb", "tags": "0011110101001001111010101000011110000011100111111000010001011110000010012121122121112112222211121212122112222122222112121111111221211112222112121111111111111111", "positions_angstrom": [[3.792, 8.636, 7.475], [7.759, 6.128, 5.742], [9.602, 0.993, 9.155], [5.626, 9.687, 13.329], [10.381, 8.755, 8.653], [1.354, 10.224, 10.644], [2.529, 9.743, 5.546], [4.02, 5.169, 9.635], [0.84, 8.974, 7.349], [9.631, 7.33, 8.832], [9.82, 1.981, 7.877], [0.315, 0.647, 5.857], [0.757, 8.838, 10.012], [5.934, 2.507, 5.451], [5.158, 8.145, 8.216], [5.639, 0.826, 13.336], [7.959, 3.523, 11.615], [3.134, 1.134, 9.0], [4.528, 1.47, 12.35], [5.305, 6.587, 7.834], [10.276, 0.064, 13.099], [7.894, 6.068, 7.353], [3.567, 5.41, 11.235], [7.062, 10.428, 5.406], [6.471, 3.224, 9.49], [6.581, 5.103, 5.294], [7.075, 1.338, 7.603], [5.059, 8.904, 5.168], [7.426, 7.683, 5.333], [5.322, 8.135, 9.81], [5.552, 9.729, 17.729], [7.058, 1.227, 12.565], [7.45, 4.333, 10.294], [0.003, 4.905, 5.88], [1.467, 10.311, 6.63], [2.9, 5.617, 5.675], [6.392, 8.9, 7.473], [5.436, 4.038, 5.759], [4.057, 3.986, 11.904], [4.688, 6.543, 11.81], [8.415, 1.43, 10.176], [0.161, 3.307, 5.727], [8.515, 2.015, 5.554], [6.663, 5.708, 10.466], [1.122, 10.095, 12.231], [0.48, 0.945, 10.007], [3.246, 2.362, 10.035], [8.265, 1.886, 11.754], [5.949, 2.202, 8.408], [7.073, 1.446, 5.985], [10.377, 5.223, 7.479], [4.625, 1.343, 8.183], [3.629, 8.592, 5.839], [8.796, 4.8, 9.494], [6.535, 8.962, 5.834], [9.963, 1.967, 6.257], [4.356, 5.309, 8.098], [2.004, 2.238, 12.452], [9.2, 5.596, 5.159], [3.36, 2.494, 11.754], [2.86, 10.368, 10.016], [5.952, 7.131, 10.975], [9.303, 9.974, 8.628], [1.372, 5.433, 5.207], [4.016, 4.548, 5.088], [2.956, 5.472, 7.3], [5.168, 4.098, 7.374], [2.117, 0.875, 7.704], [9.623, 1.488, 12.534], [3.246, 7.139, 5.267], [9.157, 5.873, 8.332], [5.601, 1.29, 14.896], [4.321, 7.552, 23.912], [9.538, 4.433, 18.36], [0.824, 10.367, 23.868], [5.901, 0.069, 19.779], [4.42, 9.118, 20.164], [0.823, 3.747, 22.378], [4.324, 8.998, 22.39], [2.806, 9.347, 18.18], [6.075, 5.162, 21.896], [2.5, 5.182, 19.809], [7.75, 9.976, 15.058], [9.65, 7.847, 18.917], [4.322, 3.746, 22.38], [8.314, 10.096, 17.557], [5.613, 6.96, 18.794], [6.075, 10.412, 21.906], [0.822, 5.112, 23.852], [7.82, 10.366, 23.867], [7.825, 5.113, 23.853], [2.573, 5.161, 21.897], [6.622, 4.444, 17.918], [7.784, 6.402, 20.122], [1.123, 8.052, 18.416], [7.82, 2.308, 23.908], [4.359, 1.212, 20.101], [7.82, 7.553, 23.911], [0.449, 2.276, 16.547], [6.072, 6.408, 23.482], [6.789, 0.527, 16.562], [4.321, 2.306, 23.911], [0.823, 9.0, 22.393], [0.63, 2.927, 18.431], [7.918, 3.022, 18.344], [2.573, 2.632, 22.095], [9.573, 7.886, 22.101], [7.823, 9.0, 22.391], [9.571, 10.412, 21.911], [6.223, 5.235, 19.734], [6.072, 7.885, 22.1], [2.572, 10.413, 21.908], [9.572, 6.407, 23.483], [9.571, 1.165, 23.492], [2.572, 6.408, 23.482], [0.986, 6.592, 19.975], [9.602, 5.831, 19.868], [0.823, 2.309, 23.907], [9.446, 9.952, 19.353], [6.072, 1.161, 23.489], [1.088, 7.032, 16.667], [9.827, 0.64, 16.445], [3.002, 6.813, 18.641], [6.55, 1.496, 18.437], [9.555, 1.58, 18.87], [0.886, 9.456, 20.193], [4.158, 7.39, 16.388], [9.572, 2.633, 22.097], [4.327, 10.364, 23.864], [7.652, 3.707, 20.249], [4.324, 5.112, 23.853], [1.944, 1.586, 18.902], [0.879, 3.966, 20.273], [8.157, 2.013, 16.422], [2.666, 5.885, 16.616], [9.573, 5.161, 21.895], [6.071, 2.633, 22.096], [7.821, 3.748, 22.378], [2.573, 7.887, 22.1], [4.338, 4.433, 20.2], [2.737, 0.097, 19.832], [2.572, 1.163, 23.49], [7.703, 9.563, 20.24], [0.823, 7.553, 23.912], [9.211, 9.356, 12.81], [2.127, 5.912, 11.542], [0.304, 9.852, 17.606], [7.433, 8.85, 13.536], [2.145, 4.374, 17.932], [2.955, 1.223, 16.122], [7.435, 7.265, 14.3], [4.44, 8.153, 18.073], [3.074, 7.942, 13.639], [7.072, 7.965, 11.717], [0.142, 0.203, 14.639], [2.932, 5.046, 14.967], [0.682, 3.798, 14.021], [10.121, 6.822, 11.732], [5.588, 4.54, 14.401], [7.895, 7.196, 16.987]]}, "structure_after_r2SCAN": {"cell_angstrom": [10.5, 10.5, 29.0], "elements": "O Si Si O Si Si O O O O O O O O Si Si O Si O O Si O Si O O O O O O O O O Si Si Si Si O Si O O O O O O O O O Si Si Si O O Si O Si Si Si O O Si O Si O O O O O O O O Si O O O O Hf O Hf Hf O O Hf O O Hf O O O O O O O O O Hf O O O O Hf Hf O Hf Hf Hf O O Hf O Hf O O Hf Hf Hf O Hf O Hf Hf O Hf O O O O O O O O O O O O Hf O O Hf O O Hf Hf O O O O O Nb O Rb O Nb Rb O O O Rb Rb Rb Rb", "tags": "0011110101001001111010101000011110000011100111111000010001011110000010012121122121112112222211121212122112222122222112121111111221211112222112121111111111111111", "positions_angstrom": [[3.792, 8.636, 7.475], [7.759, 6.128, 5.742], [9.593, 0.999, 9.149], [5.504, 9.819, 13.1], [10.392, 8.763, 8.669], [1.354, 10.289, 10.659], [2.529, 9.743, 5.546], [4.028, 5.192, 9.627], [0.84, 8.974, 7.349], [9.643, 7.335, 8.822], [9.82, 1.981, 7.877], [0.315, 0.647, 5.857], [0.787, 8.892, 10.002], [5.934, 2.507, 5.451], [5.158, 8.145, 8.216], [5.59, 0.949, 13.124], [7.922, 3.577, 11.586], [3.118, 1.175, 8.984], [4.589, 1.584, 12.017], [5.305, 6.587, 7.834], [10.232, 0.199, 13.063], [7.894, 6.068, 7.353], [3.53, 5.504, 11.209], [7.062, 10.428, 5.406], [6.461, 3.258, 9.46], [6.581, 5.103, 5.294], [7.075, 1.338, 7.603], [5.059, 8.904, 5.168], [7.426, 7.683, 5.333], [5.263, 8.164, 9.798], [5.57, 10.285, 17.488], [7.069, 1.221, 12.426], [7.422, 4.38, 10.273], [0.003, 4.905, 5.88], [1.467, 10.311, 6.63], [2.9, 5.617, 5.675], [6.392, 8.9, 7.473], [5.436, 4.038, 5.759], [3.909, 4.067, 11.89], [4.692, 6.578, 11.783], [8.389, 1.483, 10.108], [0.161, 3.307, 5.727], [8.515, 2.015, 5.554], [6.647, 5.758, 10.398], [1.07, 10.133, 12.229], [0.471, 0.978, 9.985], [3.163, 2.481, 9.906], [8.259, 1.954, 11.686], [5.958, 2.175, 8.442], [7.073, 1.446, 5.985], [10.377, 5.223, 7.479], [4.625, 1.343, 8.183], [3.629, 8.592, 5.839], [8.778, 4.796, 9.469], [6.535, 8.962, 5.834], [9.963, 1.967, 6.257], [4.356, 5.309, 8.098], [2.01, 2.166, 12.334], [9.2, 5.596, 5.159], [3.328, 2.558, 11.624], [2.867, 10.445, 10.038], [5.949, 7.174, 10.95], [9.306, 9.978, 8.623], [1.372, 5.433, 5.207], [4.016, 4.548, 5.088], [2.956, 5.472, 7.3], [5.168, 4.098, 7.374], [2.117, 0.875, 7.704], [9.64, 1.613, 12.419], [3.246, 7.139, 5.267], [9.157, 5.873, 8.332], [5.51, 1.55, 14.622], [4.34, 8.145, 23.618], [9.562, 5.003, 18.016], [0.842, 10.959, 23.574], [5.92, 0.649, 19.516], [4.435, 9.691, 19.877], [0.842, 4.34, 22.084], [4.342, 9.591, 22.096], [2.83, 9.922, 17.904], [6.094, 5.754, 21.602], [2.52, 5.775, 19.536], [7.479, 10.149, 14.9], [9.668, 8.45, 18.664], [4.341, 4.339, 22.086], [8.353, 10.639, 17.274], [5.601, 7.488, 18.538], [6.094, 11.004, 21.612], [0.841, 5.705, 23.559], [7.839, 10.959, 23.573], [7.844, 5.706, 23.559], [2.592, 5.753, 21.603], [6.609, 4.977, 17.591], [7.808, 6.94, 19.761], [1.139, 8.633, 18.157], [7.839, 2.901, 23.614], [4.376, 1.791, 19.784], [7.839, 8.146, 23.617], [0.547, 2.872, 16.204], [6.091, 7.001, 23.189], [6.801, 1.003, 16.327], [4.34, 2.899, 23.617], [0.842, 9.593, 22.099], [0.705, 3.56, 18.085], [7.948, 3.593, 18.031], [2.592, 3.224, 21.801], [9.592, 8.478, 21.807], [7.842, 9.592, 22.098], [9.59, 11.005, 21.617], [6.238, 5.767, 19.443], [6.091, 8.478, 21.806], [2.591, 11.006, 21.614], [9.591, 7.0, 23.189], [9.59, 1.758, 23.198], [2.591, 7.001, 23.189], [0.99, 7.169, 19.694], [9.628, 6.366, 19.582], [0.842, 2.901, 23.613], [9.477, 10.501, 19.12], [6.091, 1.754, 23.196], [1.112, 7.644, 16.384], [9.877, 1.262, 16.316], [3.004, 7.404, 18.377], [6.619, 2.037, 18.164], [9.607, 2.162, 18.448], [0.915, 10.035, 19.926], [4.174, 7.987, 16.132], [9.59, 3.226, 21.803], [4.346, 10.957, 23.57], [7.691, 4.254, 19.927], [4.342, 5.705, 23.559], [1.944, 2.173, 18.613], [0.879, 4.566, 19.955], [8.138, 2.514, 16.063], [2.682, 6.501, 16.337], [9.592, 5.753, 21.601], [6.09, 3.226, 21.802], [7.84, 4.34, 22.084], [2.592, 8.479, 21.806], [4.351, 5.008, 19.899], [2.748, 0.697, 19.551], [2.591, 1.756, 23.196], [7.717, 10.134, 19.953], [0.842, 8.145, 23.618], [9.15, 9.514, 12.789], [2.087, 6.059, 11.386], [0.36, 10.441, 17.405], [7.324, 9.011, 13.437], [2.194, 4.979, 17.635], [2.833, 1.287, 15.774], [7.312, 7.428, 14.199], [4.457, 8.721, 17.849], [3.119, 8.268, 13.396], [7.09, 8.034, 11.604], [0.09, 0.468, 14.575], [2.936, 5.699, 14.664], [0.915, 4.127, 13.726], [10.102, 6.997, 11.882], [5.681, 4.924, 14.664], [7.88, 7.783, 16.827]]}, "run_times": ["melt and quench of 2 cells with the learned potential PET-MAD, 64 runs (160 atoms): 2,134 to 6,205 s each on 4 vCPUs (AMD EPYC, Intel Xeon).", "r²SCAN relaxation, 126 runs (160 atoms): 122 to 906 s each on 16 vCPUs (AMD EPYC, Intel Xeon).", "HSE06 single point, 4 runs (160 atoms): 405 to 897 s each on 16 vCPUs (AMD EPYC, Intel Xeon)."]}